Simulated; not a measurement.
{"formula": "CdZn4O5", "space_group": "I-4m2", "property": "point defect", "of": {"defect": "Cr on Zn's site", "site": ["Zn", "4e", 0, 0, 0.3914]}, "method": {"name": "r²SCAN supercell at one k-point, searched from several starting structures in PBEsol, relaxed in VASP, given its energies by single points in our DFT code, corrected for its size, and set against HSE06's band edges", "program": "VASP 6.6.1 for the supercells' structures, with our DFT code for their energies, our DFT code for the band edges and the permittivity, and pydefect 0.10.1 for the correction", "known_error": "Twenty-nine levels of Ti to Cu, nearly all in tetrahedral semiconductors, were 0.2 eV from measured ones on average, but both in gaps of over 3.5 eV were 0.8 too high; formation energies were 0.5 eV off for Schottky and Frenkel pairs, nearly all in halides, and a like calculation of neutral oxygen vacancies was 0.8 eV off. All those tests but the oxygen vacancies' had VASP's energies for the supercells, and not our DFT code's. The cells weren't relaxed again in our DFT code, which would usually change the energies only slightly."}, "notes": ["The remaining notes are on the crystal's structure and ground state.", "The gap of an oxide of Zn, Cd, In or tetravalent Sn in r²SCAN is often half the real one."], "caution": "Some of these results are doubtful; see the notes after them.", "values": {"host_band_gap_eV": 1.89, "stable_charges": [3, 2, 1], "further_charges_may_be_stable": true, "transition_levels": [{"charges": "+3/+2", "above_valence_band_eV": 0.1, "below_conduction_band_eV": 1.78}, {"charges": "+2/+1", "above_valence_band_eV": null, "below_conduction_band_eV": null}], "formation_energy_with_fermi_level_at_valence_band_top_eV": {"+4": -2.19, "+3": -2.46, "+2": -2.35, "+1": null}, "formation_energy_with_fermi_level_in_mid_gap_eV": -0.47, "growth_for_these_energies": {"favours_the_defect": "most", "chemical_potentials_from_elements_at_0_K_eV": {"Cr": -2.57, "Zn": -0.76}, "in_equilibrium_with": ["the phases into which the crystal would decompose, in its place", "elemental Cd", "solid CdO from the Materials Project", "solid ZnO from the Materials Project", "solid ZnCr₂O₄ from the Materials Project"]}, "unpaired_electrons": {"+3": 1, "+2": 2}}, "structure": {"cell": {"a": 3.276, "c": 23.46}, "sites": [["Cd", "2a", 0, 0, 0], ["Zn", "4e", 0, 0, 0.2028], ["Zn", "4e", 0, 0, 0.3914], ["O", "2c", 0, 0.5, 0.25], ["O", "4f", 0, 0.5, 0.0615], ["O", "4f", 0, 0.5, 0.6557]], "relaxed_in": "r²SCAN", "starting_structure": "a calculated one, made by putting other elements into a structure from the Materials Project or the Crystallography Open Database and relaxing it with the learned potential PET-OMat"}, "ground_state": {"method": "r²SCAN", "program": "our DFT code", "energy_above_hull_meV_per_atom": 38, "magnetic_order": "none"}, "notes_on_the_results": {"notes": ["Charges from +4 to +2 were calculated, in a supercell of 90 atoms whose images lie 9.8 Å apart. There, at one mean-value k-point, away from Γ, VASP relaxed 21 defect structures with PBEsol, and then, with r²SCAN, the best at each charge that the defect held. A relaxation stops, often at its first step in the second functional, once it is predicted to gain under 4 meV more in the first or 8 meV in the second, and that gain is counted. One that runs out of steps may have up to 50 meV left. The size correction (after Kumagai and Oba) uses a static permittivity of 10.1 to 10.4 by axis. Of two sites it is on the one that is lowest at a charge of +4, by 0.10 eV in PBEsol. Its other charges were started only there, and on another site its levels may differ.", "Aligned by the mean electrostatic potential, HSE06's valence-band top lies 0.86 eV below r²SCAN's, and its conduction-band bottom 0.31 eV above r²SCAN's, whose gap is 0.72 eV with the supercell's settings. Unless it is said below, a deep level stays put while those edges move, so its depth changes by that edge's shift.", "The formation energies and levels are from single points in our DFT code with r²SCAN, at the same k-point, on the structures that VASP relaxed: the perfect cell's and the defect's at charges of +4, +3 and +2. The elements' energies are our DFT code's too, as the chemical potentials are. The structures, the spins, the orbitals that decide which states count and the band masses are VASP's. So are r²SCAN's own gap and band edges above.", "The level (+2/+1) isn't given: a further electron may well be held like the one before it, but this method can't show how deeply. It isn't known whether the defect can turn negative.", "At a charge of +3, with one unpaired electron and 86% of the atoms' spin on one Cr, it has 4 O at 1.73 Å, where Zn had 4 O at 1.98 Å. At a charge of +2, with two unpaired electrons and 96% of the atoms' spin on one Cr, it has 4 O at 1.79 Å, where Zn had 4 O at 1.98 Å.", "These energies put the crystal 38 meV per atom above its competing phases of other formulas, so it is taken as level with them, which narrows the chemical potentials' range or fixes them.", "At a charge of +2 at least one starting structure didn't settle, or rearranged the whole cell, and is left out. Where Cr has a partly filled d or f shell, its levels are less sure, since r²SCAN misplaces such a shell. At a charge of +4 a state with two unpaired electrons lay lowest in PBEsol, but had some of its charge in a band. So the one that was kept, with no unpaired electrons, may be an excited state, and that charge more stable than it seems. That near the valence-band top, and at so high a charge, (+3/+2) may not lie in the gap at all, given the error of the correction for the cell's size.", "Whether a charge more negative than +1 is stable isn't known, since that turns on an energy that this method can't give.", "These numbers aren't settled, and are only for information. With the Fermi level at the valence-band top, the formation energy came out at −0.56 eV or less at a charge of +1 and 1.31 eV or less at 0. A bound isn't a run's energy, but that of the next charge with a weakly bound carrier added.", "O₂ is taken as no richer than at 1000 K and 1 bar, and all else is at 0 K. With the Fermi level less than 1.18 eV above the valence-band top its energy is below zero, so it would form until it had pushed the Fermi level back.", "At a charge of +4, where it isn't stable, the last carriers may be the band's own, which only so small a cell holds near the defect. The size correction reaches 3.1 eV, so the energy at a charge of +4 and +3 is less sure. The level (+3/+2) lies inside r²SCAN's own valence band, and would leave the gap if it moved with that edge to HSE06's. Only the nearest neighbours are listed, so longer bonds may be left out."]}, "run_times": {"this_property": ["Our DFT code, r²SCAN single point (10 atoms, 81 k-points): 4 s on 4 vCPUs (Intel Xeon 6975P-C).", "Our DFT code, HSE06 single point (10 atoms, 144 k-points): 15 min on 16 vCPUs (AMD EPYC).", "Our DFT code, r²SCAN single point with band energies (10 atoms, 243 k-points, bands at 4 k-points): 8 s on 4 vCPUs (AMD EPYC 9R45).", "Our DFT code, r²SCAN DFPT Γ-point phonons, permittivity and Born charges with their ground state (10 atoms, 288 k-points, 1,944-point k-mesh for the density and further k-points of its own for the field's response): 9.3 min on 4 vCPUs (Intel Xeon 6975P-C).", "pydefect, finite-size charge corrections, 20 runs: 2 to 4 s each on 4 vCPUs (AMD EPYC), summing to 57 s.", "Our DFT code, r²SCAN single point, 4 runs (90 atoms, 1 k-point): from 41 s to 96 s (spin-polarised, charged cell) on 4 vCPUs (Intel Xeon), summing to 4.3 min.", "Its runs, timed or not, include those on the perfect crystal, and any on an element, but not those behind its hull of competing phases."]}}